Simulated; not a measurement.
{"title": "First ligand exchange, on hydroxylated monoclinic HfO₂(-111), with 2.3 terminal OH, 2.3 bridging OH and 2.3 H₂O per nm²: BCl₃ binds at O–H and loses Cl as HCl", "sort": "first ligand exchange", "process": "Steps of this sort occur in a precursor's half-cycle of atomic layer deposition. These molecules and this surface are one of many combinations that were calculated for comparison, and need not be a working process.", "equation": "O–H* + BCl₃ → O–BCl₂* + HCl", "notation": "A star marks what is bound to the surface.", "surface": "hydroxylated monoclinic HfO₂(-111), with 2.3 terminal OH, 2.3 bridging OH and 2.3 H₂O per nm²", "molecules": ["BCl₃, boron trichloride", "HCl, hydrogen chloride"], "series": [{"series": "on several surfaces: BCl₃ binds at X–H and loses Cl as HCl", "what_changes": "the surface", "here": "hydroxylated monoclinic HfO₂(-111), with 2.3 terminal OH, 2.3 bridging OH and 2.3 H₂O per nm²"}, {"series": "on hydroxylated monoclinic HfO₂(-111), with 2.3 terminal OH, 2.3 bridging OH and 2.3 H₂O per nm²: MCl₃ binds at O–H and loses Cl as HCl", "what_changes": "the central atom M", "here": "B"}], "method": {"slab": "The slab was cut from the bulk crystal, with 3 trilayers, of which the lowest is held. Water was partly split on it, at places that were sought with the learned potential PET-MAD and ranked in r²SCAN+rVV10. Its back has the same ending, which is held too. The cell has r²SCAN+rVV10's own lattice constants. For this record DFT relaxed all but the 54 held atoms of the slab's 144 (Hf₃₆H₂₄O₈₄), in a periodic cell of 11.87 by 12.09 Å at 114° (1.31 nm²) that is 27.5 Å high. Any DFT that went into making the slab beforehand, as for its lattice constants, was done in our DFT code, another plane-wave PAW code.", "dft": "Plane-wave PAW DFT in VASP 6.6.1, with a cutoff of 500 eV, the Γ point alone, Gaussian smearing of 0.01 eV and a dipole correction. Each gas is one molecule in a box, at the same cutoff. The PAW datasets are VASP's B_GW, Cl_h, H_GW, Hf_sv_GW and O_GW_new, whose projectors are applied in real space on slabs. Structures were converged on r²SCAN+rVV10's own forces, to 0.03 eV/Å unless a doubt says otherwise, by our optimiser, in which a learned potential only chooses the next point. Each energy is then a single point from a fresh start, with its total moment held at a whole number. Where a closed shell on a slab had orbitals that polarise easily, or a narrow gap, a start with opposed moments was tried too, and a triplet if that won, if the gap was narrow or, in r²SCAN+rVV10, if one atom had filled and empty levels close together. A molecule with a small gap was tried at other total moments. Other methods began from r²SCAN+rVV10's moments, and on a slab kept an open shell's total. The lowest state is given, and that search can miss a lower one. The values in HSE06-D3(BJ), rev-vdW-DF2 and RPBE are such single points on r²SCAN+rVV10's structures, and not those methods' own minima or saddles. RPBE has no dispersion term, so can put a state that dispersion binds, as it does a large adsorbed molecule, far too high. Short launches in RPBE start each run, seed its spins, and print the charges of r²SCAN+rVV10's orbitals, which they then hold still. Their energies and forces, of which VASP can warn, aren't used.", "search": "Paths were searched with the potential PET-MAD (PET-MAD-S 1.6, learned from r²SCAN without spin), with D3(BJ) added. From 20 choices of reacting atoms it relaxed 222 poses with the bonds half made, tried to climb from 40 of them to saddles, and drove the bonds from 20 other starts, and found 12 paths, repeats included. The choices were of these sorts: at an OH₂ bonded to one Hf, with that group's own hydrogen; at an OH bonded to one Hf, with that group's own hydrogen; at an OH bonded to two Hf, with that group's own hydrogen; at an OH₂ bonded to one Hf, with the proton of a neighbour, an OH bonded to one Hf; at an OH bonded to two Hf, with the proton of a neighbour, an OH bonded to one Hf; at an OH₂ bonded to one Hf, with the proton of a neighbour, an OH bonded to two Hf; at an OH bonded to one Hf, with the proton of a neighbour, an OH₂ bonded to one Hf; at an OH bonded to one Hf, with the proton of a neighbour, an OH bonded to two Hf. A second learned potential made 162 further searches for saddles and relaxed 200 poses of the adsorbed gas. 3 of the lowest paths were then tried in DFT. The record gives one that runs downhill from the gas if there is one, and otherwise the lowest, preferring those without side reactions. Each saddle has a negative curvature in DFT, and was followed down on both sides. A lower path, or another reaction altogether, may exist. Any barrier between the gas and the path's start wasn't searched for in DFT.", "zero_point_terms": "They are harmonic, from the vibrations of 13 atoms at and around the reacting bonds, with all the others held. Each is for r²SCAN+rVV10's own states, and needn't suit a method whose value is between others. DFT's are from central differences of 0.03 Å, which soften the turning of an X–H, so that a free H₂'s or HF's reads up to about 200i cm⁻¹. "}, "known_errors": ["This sort of step missed our check against measurements. Against 4 measured apparent activation energies, of silanes with silica's OH and of water with Al–CH₃, with zero-point terms added, r²SCAN+rVV10 was off by 0.27 eV on average (31% of their mean size), and too low in 2. On the same structures the error was 0.26 eV (30%) in HSE06-D3(BJ), 0.28 eV (33%) in rev-vdW-DF2, 0.48 eV (56%) in RPBE. Of 5 differences over 0.3 eV between those cases, r²SCAN+rVV10 had the right sign in 3, and was off by 0.45 eV (55%) on average. One reference was measured in supercritical CO₂, and one is our slope through two measured rates. No barrier of a metal precursor, or on a nitride, was checked. As a rough test of energies, one molecule's ligand exchanges in r²SCAN+rVV10 released this share of a whole cycle's measured heat, which includes the film's condensation: 72% for Al₂O₃. These checks, and any counts of repeated searches, are from calculations in our DFT code, another code. On our DFT code's structures for 81 cases, VASP's barriers and energies differed from that code's by a mean 0.016 eV in r²SCAN+rVV10 (1.4% of their mean size), by 0.009 eV or less in HSE06-D3(BJ) and RPBE (under 1%), and by 0.031 eV in rev-vdW-DF2 (3%). In the 38 quickest of 64 cases that were repeated whole, r²SCAN+rVV10's values differed by a median 0.013 eV (1%). But three of those searches ended with another path or site, and had values up to fourfold, or 1.5 eV, apart.", "In 97 random steps of this kind, searched with one potential, a second search with twice the tries found a path more than 0.1 eV lower, or one with no barrier, in 16, where barriers averaged 0.9 eV. Three slower ones hadn't ended, and neither search can find a mechanism that wasn't among its routes.", "In our DFT code, a finer k-mesh moved barriers and reaction energies by under 0.01 eV on average (under 1%), and by 0.17 eV at most.", "Energies are electronic ones, extrapolated to no smearing, with no zero-point, thermal or entropy terms and no spin–orbit coupling. They hold for this slab and coverage, and the slab's size wasn't varied for this case."], "doubts": ["Some of these results are doubtful; see the notes after them."], "reacting_bonds": {"site_and_mechanism": "at an OH₂ bonded to one Hf, with that group's own hydrogen", "bonds_to_form": ["H139–Cl147", "B145–O133"], "bonds_to_break": ["O133–H139"], "bonds_free_to_break_or_stay": ["B145–Cl147"]}, "outcome": "One saddle was found on the path. After that the atoms had to be dragged into the product's bonding, and fell out of it when they were let go, so the path's end is no minimum.", "values": [{"quantity": "barrier", "definition": "The energy of the saddle less that of the adsorbed complex. The path itself starts 0.39 eV above the latter, and no barrier between those two was calculated.", "eV": {"r²SCAN+rVV10": 1.19, "HSE06-D3(BJ)": 1.24, "rev-vdW-DF2": 1.14, "RPBE": 0.86}, "agreement": "The slab's 3 methods with dispersion span 0.10 eV, or 8% of r²SCAN+rVV10's value.", "zero_point_term_to_add_eV": {"r²SCAN+rVV10": -0.1}}, {"quantity": "saddle's energy from the gas", "definition": "The energy of the saddle less that of the reactants apart. It's negative where the saddle lies below the gas's level.", "eV": {"r²SCAN+rVV10": -1.02, "HSE06-D3(BJ)": -1.09, "rev-vdW-DF2": -0.83, "RPBE": 0.14}, "agreement": "The slab's 3 methods with dispersion agree on the sign, and span 0.26 eV, or 25% of r²SCAN+rVV10's value. RPBE, without dispersion, has the opposite sign to r²SCAN+rVV10.", "zero_point_term_to_add_eV": {"r²SCAN+rVV10": -0.04}}, {"quantity": "adsorption energy", "definition": "The energy of the adsorbed complex less that of the reactants apart. It's negative where the gas binds. The value includes a change of the surface's own, in which O124–H128 parted. Places near the reacting sites were searched, and DFT also began from the lowest pose of a separate search over the whole face.", "eV": {"r²SCAN+rVV10": -2.21, "HSE06-D3(BJ)": -2.32, "rev-vdW-DF2": -1.97, "RPBE": -0.72}, "agreement": "The slab's 3 methods with dispersion agree on the sign, and span 0.35 eV, or 16% of r²SCAN+rVV10's value. RPBE, without dispersion, has the same sign as r²SCAN+rVV10.", "zero_point_term_to_add_eV": {"r²SCAN+rVV10": 0.06}}, {"quantity": "reaction energy, with further reactions", "definition": "The energy of the products apart less that of the reactants apart. It's negative where the step releases energy. The surface after was relaxed from this path's end, and may not be in its lowest form. It isn't that of the equation as written, since other bonds have changed too (in the surface after the step, Hf114–B145, Hf117–Cl146 and O123–B145 formed, and B145–Cl146 parted).", "eV": {"r²SCAN+rVV10": -1.78, "HSE06-D3(BJ)": -1.88, "rev-vdW-DF2": -1.53, "RPBE": -0.63}, "agreement": "The slab's 3 methods with dispersion agree on the sign, and span 0.35 eV, or 20% of r²SCAN+rVV10's value. RPBE, without dispersion, has the same sign as r²SCAN+rVV10.", "zero_point_term_to_add_eV": {"r²SCAN+rVV10": -0.1}}, {"quantity": "reaction energy to the lowest product found", "definition": "The same equation's energy, to the lowest product of a separate search over sites and conformers, which a learned potential proposed and DFT relaxed. No path to that product was calculated. This case's series take this value. Its route or site, before it relaxed: at an OH₂ bonded to one Hf, with that group's own hydrogen. In it O133 is bonded to H136, B145 and Hf114; B145 is bonded to O133, O123, Cl148 and Cl146.", "eV": {"r²SCAN+rVV10": -1.68, "HSE06-D3(BJ)": -1.84, "rev-vdW-DF2": -1.5, "RPBE": -0.58}, "agreement": "The slab's 3 methods with dispersion agree on the sign, and span 0.34 eV, or 20% of r²SCAN+rVV10's value. RPBE, without dispersion, has the same sign as r²SCAN+rVV10."}], "rate_constants": {"about": "log₁₀ of rates in s⁻¹ over one saddle at one site, by harmonic transition-state theory. Each takes its method's energies, and r²SCAN+rVV10's quantum vibrations of the atoms that the zero-point terms cover, with those under 50 cm⁻¹ raised to that. The spread is that of the methods with dispersion. It isn't the whole error, since tunnelling, other paths, anharmonic motion and the other atoms' entropy are left out. None is given where a barrier is too low for the theory, or from a molecule that the method binds by under 3kT. They haven't been checked against measurements, and aren't rates of growth or etching.", "tables": [{"of": "From the adsorbed complex over the saddle. The molecule can desorb instead, so this doesn't rank gases by how readily they react.", "rates": [{"celsius": 100, "log10_per_second": {"r²SCAN+rVV10": -1.4, "HSE06-D3(BJ)": -2.1, "rev-vdW-DF2": -0.8, "RPBE": 3.1}, "spread_in_decades": 1.3}, {"celsius": 200, "log10_per_second": {"r²SCAN+rVV10": 1.8, "HSE06-D3(BJ)": 1.2, "rev-vdW-DF2": 2.2, "RPBE": 5.3}, "spread_in_decades": 1.0}, {"celsius": 300, "log10_per_second": {"r²SCAN+rVV10": 3.8, "HSE06-D3(BJ)": 3.4, "rev-vdW-DF2": 4.2, "RPBE": 6.7}, "spread_in_decades": 0.8}, {"celsius": 400, "log10_per_second": {"r²SCAN+rVV10": 5.3, "HSE06-D3(BJ)": 4.9, "rev-vdW-DF2": 5.6, "RPBE": 7.8}, "spread_in_decades": 0.7}]}]}, "notes": ["Where two minima follow each other on the path, the saddle between them wasn't located. They can differ in conformation or in bonding.", "HSE06-D3(BJ)'s exact exchange is on VASP's coarser grid (PRECFOCK = Fast). "], "states": {"about": "All of these are r²SCAN+rVV10's, unless a key names another method. An atom's number is its place in the cell, and a bonded neighbour is any atom within about 1.3 times the sum of the covalent radii, which at a saddle can be a mere contact. Energies count from the surface before the step, with any arriving gas far away. An imaginary wavenumber is from DFT's curvature along a direction that the optimiser's model gave, so its size is roughly a lower limit. Stiff vibrations are the harmonic ones above 1300 cm⁻¹, of the atoms around the reacting bonds alone. A slab's gap and edges are those of the whole thin slab at its k-points, surface states and underside included, so they aren't the material's own. Where a molecule has no bound empty level, its LUMO is a state of its box. The dipole is the whole cell's, and is positive where its positive end is on top. Bader's charges are from VASP's smooth valence density, in basins that critic2 found, and in tests lay up to 0.23 e from those of our DFT code (about 6% of Si's, and 10% of H's). ", "in_order": [{"state": "the surface before the step", "is": "a minimum", "lengths_Å": {"O133–H139": 0.97}, "stiff_vibrations_per_cm": [1655, 2877, 3574, 3713], "bonded_neighbours_Å": {"O133": "H139 0.97, H136 1.01, Hf114 2.28", "H139": "O133 0.97"}, "bader_charges_e": {"O133": -1.34, "H139": 0.67}, "gap_eV": {"r²SCAN+rVV10": 4.82, "HSE06-D3(BJ)": 5.85}, "band_edges_from_the_vacuum_eV": {"r²SCAN+rVV10": {"highest_filled": -6.56, "lowest_empty": -1.74}, "HSE06-D3(BJ)": {"highest_filled": -7.28, "lowest_empty": -1.43}}, "dipole_e_Å": 0.0}, {"state": "the arriving gas", "is": "a molecule of BCl₃", "lengths_Å": {"B145–Cl147": 1.74}, "bonded_neighbours_Å": {"B145": "Cl146 1.74, Cl147 1.74, Cl148 1.74", "Cl147": "B145 1.74"}, "bader_charges_e": {"B145": 2.09, "Cl147": -0.7}, "homo_lumo_gap_eV": {"r²SCAN+rVV10": 5.67, "HSE06-D3(BJ)": 6.54}}, {"state": "the adsorbed complex", "is": "a minimum off the path, the lowest that was found with the gas whole, which may lie at another site", "energy_eV": -2.21, "lengths_Å": {"B145–Cl147": 1.89, "B145–O124": 1.36, "Cl148–Hf116": 2.76}, "stiff_vibrations_per_cm": [1673, 2882, 3563, 3566], "bonded_neighbours_Å": {"Hf116": "O91 2.02, O110 2.11, O94 2.14, O118 2.14, O122 2.18, O124 2.23, Cl148 2.76", "O124": "B145 1.36, Hf100 2.13, Hf116 2.23", "B145": "O124 1.36, Cl146 1.85, Cl147 1.89, Cl148 2.06", "Cl147": "B145 1.89", "Cl148": "B145 2.06, Hf116 2.76"}, "bader_charges_e": {"Hf116": 2.65, "O124": -1.51, "B145": 2.13, "Cl147": -0.71, "Cl148": -0.68, "sum over the atoms from the gas": 0.02}, "gap_eV": {"r²SCAN+rVV10": 4.83, "HSE06-D3(BJ)": 5.84}, "dipole_e_Å": -0.12, "other_bonds_since_the_reactants": "Hf116–Cl148, O124–B145 and H128–O131 formed, and O124–H128 parted"}, {"state": "the path's start", "is": "a minimum", "energy_eV": -1.82, "lengths_Å": {"H139–Cl147": 2.71, "B145–O133": 1.46, "O133–H139": 0.97, "B145–Cl147": 1.84}, "other_bonds_since_the_reactants": "Hf117–Cl146 and O132–H136 formed, and O133–H136 parted"}, {"state": "the saddle", "is": "a saddle", "energy_eV": -1.02, "lengths_Å": {"H139–Cl147": 1.96, "B145–O133": 1.38, "O133–H139": 1.01, "B145–Cl147": 2.73}, "angles_deg": {"O133–H139–Cl147": 133, "B145–Cl147–H139": 44, "H139–O133–B145": 104, "Cl147–B145–O133": 76}, "imaginary_wavenumber_per_cm": 202, "stiff_vibrations_per_cm": [1337, 2691, 2928, 3605], "bonded_neighbours_Å": {"O133": "H139 1.01, B145 1.38, Hf114 2.26", "H139": "O133 1.01", "B145": "O133 1.38, Cl148 1.75, Cl146 1.81", "Cl147": "none"}, "bader_charges_e": {"O133": -1.51, "H139": 0.67, "B145": 2.19, "Cl147": -0.7}, "gap_eV": {"r²SCAN+rVV10": 4.63, "HSE06-D3(BJ)": 5.49}, "dipole_e_Å": -0.69, "other_bonds_since_the_reactants": "Hf117–Cl146 and O132–H136 formed, and O133–H136 parted"}, {"state": "intermediate 1", "is": "a minimum", "energy_eV": -2.79, "lengths_Å": {"H139–Cl147": 1.91, "B145–O133": 1.41, "O133–H139": 1.01, "B145–Cl147": 4.06}, "stiff_vibrations_per_cm": [1350, 2704, 2881, 3263], "bonded_neighbours_Å": {"O133": "H139 1.01, B145 1.41, Hf114 2.18", "H139": "O133 1.01", "B145": "O133 1.41, O123 1.43, Cl148 1.86, Cl146 2.00", "Cl147": "none"}, "bader_charges_e": {"O133": -1.49, "H139": 0.68, "B145": 2.24, "Cl147": -0.72}, "gap_eV": {"r²SCAN+rVV10": 4.74, "HSE06-D3(BJ)": 5.64}, "dipole_e_Å": -0.7, "other_bonds_since_the_reactants": "Hf117–Cl146, O123–B145 and O132–H136 formed, and O133–H136 parted"}, {"state": "the path's end", "is": "no minimum, but the point to which the atoms were dragged", "energy_eV": -1.98, "lengths_Å": {"H139–Cl147": 1.28, "B145–O133": 1.35, "O133–H139": 2.79, "B145–Cl147": 4.53}, "other_bonds_since_the_reactants": "Hf117–Cl146, O123–B145 and O132–H136 formed, and O133–H136 parted"}, {"state": "the surface after the step", "is": "a minimum", "lengths_Å": {"B145–O133": 1.33}, "stiff_vibrations_per_cm": [1329, 1373, 3215, 3765], "bonded_neighbours_Å": {"O133": "B145 1.33, Hf114 2.17", "B145": "O133 1.33, O123 1.40, Cl148 1.81, Hf114 2.62"}, "bader_charges_e": {"O133": -1.51, "B145": 2.28}, "gap_eV": {"r²SCAN+rVV10": 4.77, "HSE06-D3(BJ)": 5.83}, "band_edges_from_the_vacuum_eV": {"r²SCAN+rVV10": {"highest_filled": -6.93, "lowest_empty": -2.15}, "HSE06-D3(BJ)": {"highest_filled": -7.67, "lowest_empty": -1.84}}, "dipole_e_Å": -0.3, "other_bonds_since_the_reactants": "Hf117–Cl146, O123–B145 and O132–H136 formed, and O133–H136 and B145–Cl146 parted"}, {"state": "the leaving gas", "is": "a molecule of HCl", "lengths_Å": {"H139–Cl147": 1.28}, "stiff_vibrations_per_cm": [2970], "bonded_neighbours_Å": {"H139": "Cl147 1.28", "Cl147": "H139 1.28"}, "bader_charges_e": {"H139": 0.29, "Cl147": -0.29}, "homo_lumo_gap_eV": {"r²SCAN+rVV10": 7.8, "HSE06-D3(BJ)": 8.31}}]}, "structures": {"about": "Positions in Å of the reacting groups and the atoms that hold them, with the vacuum along +z. The slab is periodic in its plane, so two bonded atoms may be printed a cell apart. The minima and saddles are r²SCAN+rVV10's.", "the path's start": "Hf114 4.48 3.24 14.94; Hf117 4.34 -0.15 15.18; O123 3.22 1.68 15.53; O133 4.94 3.10 17.23; H139 5.21 3.99 17.49; B145 4.25 2.44 18.34; Cl146 4.25 0.54 18.00; Cl147 5.21 2.71 19.88; Cl148 2.51 3.07 18.53", "the saddle": "Hf114 4.47 3.25 14.97; Hf117 4.33 -0.18 15.16; O123 3.20 1.66 15.56; O133 4.62 3.09 17.22; H139 5.41 3.44 17.75; B145 4.01 2.21 18.09; Cl146 4.25 0.42 18.01; Cl147 6.39 2.79 19.32; Cl148 2.72 2.75 19.14", "the surface after the step": "Hf114 4.53 3.34 14.94; Hf117 4.38 -0.25 15.26; O123 3.03 1.76 15.92; O133 4.63 2.99 17.08; B145 3.48 2.34 17.12; Cl146 4.12 -0.30 17.83; Cl148 2.31 2.55 18.49"}, "notes_on_the_results": {"doubts": ["By the adsorbed complex, O124–H128 parted too. The equation doesn't show that, and the energies include it.", "By the path's start, O133–H136 parted too. The equation doesn't show that, and the energies include it.", "By the surface after the step, Hf114–B145, Hf117–Cl146 and O123–B145 formed, and B145–Cl146 parted too. The equation doesn't show that, and the energies include it."]}, "run_times": ["search for the step's paths with the learned potential PET-MAD and D3(BJ) (148 atoms): 12,538 s on 16 vCPUs (AMD EPYC).", "first guesses at the step's saddles with the learned potential PET-MAD and D3(BJ) (148 atoms): 548 s on 16 vCPUs (AMD EPYC).", "searches for saddles and their ends with a learned potential, and not DFT, 3 runs (148 atoms): 37 to 700 s each on one shared H100.", "turning groups about their bonds, with no energies: 5 s on 4 vCPUs (AMD EPYC).", "relaxations with a learned potential, and not DFT, 2 runs (146 to 148 atoms): 32 to 51 s each on one shared H100.", "checks of the proposed structures with the learned potential PET-MAD and D3(BJ), 2 runs (148 atoms): 42 to 245 s each on 8 vCPUs (Intel Xeon).", "r²SCAN+rVV10 relaxation in VASP, with the learned potential PET-MAD choosing the steps, 10 runs (144 to 148 atoms): 562 to 1,435 s each on 32 vCPUs (AMD EPYC, Intel Xeon).", "r²SCAN+rVV10 single point in VASP, after a rough start in RPBE, 14 runs (144 to 148 atoms): 353 to 1,098 s each on 32 vCPUs (AMD EPYC, Intel Xeon).", "r²SCAN+rVV10 relaxation of a molecule in VASP, with the learned potential PET-MAD choosing the steps, 2 runs (2 to 4 atoms): 71 to 182 s each on 8 vCPUs (AMD EPYC, Intel Xeon).", "r²SCAN+rVV10 single point of a molecule in VASP, after a rough start in RPBE, 2 runs (2 to 4 atoms): 73 to 108 s each on 8 vCPUs (AMD EPYC, Intel Xeon).", "r²SCAN+rVV10 search for saddles and their ends in VASP, with the learned potential PET-MAD choosing the steps (148 atoms): 24,047 s on 32 vCPUs (AMD EPYC).", "search for the lowest product with the learned potential PET-MAD and D3(BJ) (148 atoms): 634 s on 16 vCPUs (AMD EPYC).", "rev-vdW-DF2 single point in VASP, after a rough start in RPBE, 6 runs (144 to 148 atoms): 412 to 1,135 s each on 16 vCPUs (AMD EPYC, Intel Xeon).", "RPBE single point in VASP, after a rough start in RPBE, 6 runs (144 to 148 atoms): 414 to 835 s each on 16 vCPUs (AMD EPYC, Intel Xeon).", "HSE06-D3(BJ) single point in VASP, after a rough start in RPBE, 6 runs (144 to 148 atoms): 1,191 to 3,162 s each on 32 vCPUs (AMD EPYC).", "rev-vdW-DF2 single point of a molecule in VASP, after a rough start in RPBE, 2 runs (2 to 4 atoms): 37 to 46 s each on 8 vCPUs (Intel Xeon).", "RPBE single point of a molecule in VASP, after a rough start in RPBE, 2 runs (2 to 4 atoms): 14 s each on 8 vCPUs (Intel Xeon).", "HSE06-D3(BJ) single point of a molecule in VASP, after a rough start in RPBE, 2 runs (2 to 4 atoms): 19 to 34 s each on 8 vCPUs (AMD EPYC, Intel Xeon).", "r²SCAN+rVV10 force constants by finite differences in VASP, 5 runs (144 to 148 atoms): 7,134 to 11,185 s each on 32 vCPUs (AMD EPYC, Intel Xeon).", "r²SCAN+rVV10 force constants by finite differences in VASP, 2 runs (2 to 4 atoms): 259 to 737 s each on 8 vCPUs (AMD EPYC, Intel Xeon)."]}